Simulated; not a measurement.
{"formula": "Zn2FeRh3O8", "space_group": "R-3m", "property": "lattice thermal conductivity", "of": {"temperature_K": 600}, "method": {"name": "the phonons' Boltzmann equation with three-phonon, four-phonon and isotope scattering but none by spins, and wave-like tunnelling between branches, on forces from r²SCAN+U", "program": "The DFT code, phono3py 4.13 and FourPhonon 1.3, with our own scripts for the force constants", "known_error": "In our test of r²SCAN near 300 K on 44 crystals that are bonded in three dimensions, it lay typically 13% above single crystals' measured values and 50% above polycrystals', and one in ten was off by a factor of 2. None of those was a metal or a magnet, or held hydrogen."}, "notes": ["The conductivity is a mean over directions, for the perfect lattice as it is at 0 K, whether or not that survives to this temperature.", "The force constants were fitted to the forces in 46 randomly displaced supercells, with Born charges found by perturbation theory with PBEsol+U, on the crystal as relaxed in that, with a U of 3.5 eV on Fe.", "The strongest bonds set the cubic forces' share, which says little of a loosely held atom.", "The carriers' medians are weighted by the heat that each mode carries, and that of the free path needn't be the product of the other two. These medians follow whichever modes still carry the heat, so more scattering can raise them.", "Branches are counted from the lowest at each wavevector.", "The phonons' mesh has 729 wavevectors, and a listed mode's share of the heat is that of all its equivalent wavevectors together. The modes nearest Γ also stand for the longer waves that the mesh misses, so their shares, and those of the lowest frequencies, depend on the mesh.", "Tunnelling between branches is in the conductivity, and is left out of the shares of the heat and of the medians.", "The crystal is taken as perfectly ordered, and any mixing of its elements on one kind of site, as in a solid solution, would usually lower the conductivity, and greatly if their masses differ widely.", "An element's sites are numbered in the order in which the structure lists them.", "The heat capacity and the diffusivity too are the vibrations' alone.", "Wavevectors q are in the reciprocal axes of the conventional cell.", "The remaining notes are on the crystal's structure and ground state.", "In our tests on oxides, the gap in r²SCAN with a U missed measured ones by 0.5 eV on average, and was about as often too wide as too narrow.", "r²SCAN+U can choose the wrong magnetic order, or give one to a crystal that really has none."], "structure": {"cell": {"a": 6.07, "c": 14.383}, "sites": [["Zn", "6c", 0, 0, 0.3792], ["Fe", "3a", 0, 0, 0], ["Rh", "9d", 0.5, 0, 0.5], ["O", "6c", 0, 0, 0.24], ["O", "18h", 0.1539, 0.8461, 0.0856]], "relaxed_in": "r²SCAN+U (U = 2.5 eV on Fe)", "starting_structure": "a guess, made by putting other elements into another crystal's structure, and relaxing or resizing it with learned potentials"}, "values": {"conductivity_W_per_m_K": 14, "conductivity_by_axis_W_per_m_K": {"a": 15, "b": 15, "c": 12}, "isotopically_pure_conductivity_W_per_m_K": 14, "conductivity_in_100_nm_grains_W_per_m_K": 8.1, "conductivity_by_axis_within_one_100_nm_grain_W_per_m_K": {"a": 8.8, "b": 8.8, "c": 6.7}, "frequency_below_which_heat_is_carried_in_100_nm_grains_cm-1": {"50%": 92, "90%": 221}, "percent_of_heat_by_the_lowest_three_branches_in_100_nm_grains": 71, "lattice_thermal_diffusivity_mm2_per_s": 4.0, "isochoric_heat_capacity_MJ_per_m3_K": 3.5, "heat_carriers": {"median_free_path_nm": 64, "median_speed_km_per_s": 3.1, "median_lifetime_ps": 18, "percent_of_heat_capacity_that_carries_half_the_heat": 0.92}, "frequency_below_which_heat_is_carried_cm-1": {"50%": 69, "90%": 190}, "percent_of_heat_by_frequency_cm-1": {"0 to 25": 10, "25 to 50": 24, "50 to 75": 19, "75 to 100": 20, "100 to 125": 8, "125 to 150": 4, "150 to 175": 2, "175 to 200": 4, "200 to 225": 3, "225 to 250": 1, "over 250": 4}, "percent_of_heat_by_branch": {"1": 28, "2": 33, "3": 22, "4": 1, "5": 1, "6": 1, "7 to 42": 14}, "modes_that_carry_the_most_heat": [{"branch": 3, "at": "q = (1/9, 0, 0)", "equivalent_wavevectors": 6, "frequency_cm-1": 47, "speed_km_per_s": 6.6, "lifetime_ps": 46, "percent_of_heat": 5.6}, {"branch": 2, "at": "q = (1/9, 0, 0)", "equivalent_wavevectors": 6, "frequency_cm-1": 22, "speed_km_per_s": 3.2, "lifetime_ps": 170, "percent_of_heat": 4.7}, {"branch": 1, "at": "q = (1/9, 0, 0)", "equivalent_wavevectors": 6, "frequency_cm-1": 20, "speed_km_per_s": 2.9, "lifetime_ps": 120, "percent_of_heat": 2.9}, {"branch": 1, "at": "q = (0, 1/9, 1/3)", "equivalent_wavevectors": 6, "frequency_cm-1": 33, "speed_km_per_s": 3.2, "lifetime_ps": 80, "percent_of_heat": 2.1}, {"branch": 2, "at": "q = (1/9, 0, 1/3)", "equivalent_wavevectors": 6, "frequency_cm-1": 33, "speed_km_per_s": 3.1, "lifetime_ps": 77, "percent_of_heat": 2.0}, {"branch": 3, "at": "q = (1/9, 0, 1/3)", "equivalent_wavevectors": 6, "frequency_cm-1": 65, "speed_km_per_s": 6.0, "lifetime_ps": 20, "percent_of_heat": 2.0}, {"branch": 3, "at": "q = (0, 1/9, 1/3)", "equivalent_wavevectors": 6, "frequency_cm-1": 64, "speed_km_per_s": 6.0, "lifetime_ps": 19, "percent_of_heat": 1.9}, {"branch": 2, "at": "q = (0, 1/9, 1/3)", "equivalent_wavevectors": 6, "frequency_cm-1": 33, "speed_km_per_s": 3.1, "lifetime_ps": 72, "percent_of_heat": 1.9}], "heat_capacity_weighted_anharmonic_linewidth_percent_of_frequency": 1.7, "cubic_forces_at_classical_thermal_displacements_percent_of_harmonic": 21, "four_phonon_percent_of_heat_carrying_phonons_scattering": 10, "tunnelling_percent_of_conductivity": 3}, "ground_state": {"method": "r²SCAN+U", "program": "dft", "energy_above_hull_meV_per_atom": 0, "magnetic_order": "antiferromagnetic"}, "notes_on_the_results": {"notes": ["The forces are those of the antiferromagnetic state that was calculated, at 0 K. Its spins then have less symmetry than the crystal, so the fit averages the force constants over their domains, and misses the harmonic forces by 0.6%. Heat that the spins carry is left out, and so is their scattering of phonons. That scattering would lower the lattice's part, above all where the spins are disordered. In our test at 300 K, MnF₂, MnO and MnTe, and NiO and Fe₂O₃ with a U, came out at 0.7 to 1.4 times their measured conductivities, but Cr₂O₃ at 3.4 times.", "The conductivity would be 11% higher without four-phonon scattering, and unchanged in the relaxation-time approximation.", "Our own correction for the longest sound waves, which phono3py's mesh samples poorly, gives 12% of the conductivity.", "The grains' walls are taken to scatter every phonon. The conductivity in grains includes 0.46 W/(m K) of tunnelling, which was calculated again with the walls' scattering added to the modes' widths. The values by axis within one grain include tunnelling.", "Tunnelling isn't calculated again for the mean values without four-phonon scattering and with one isotope of each element, but is held at 0.46 W/(m K).", "By the fitted force constants, the lowest optical mode at Γ is 149 cm⁻¹, moving the atoms mostly along c, with 50% of its kinetic energy on Zn and 38% on Fe; and the lowest mode of the waves that double the cell, at q = (0, 0, 3/2), is 86 cm⁻¹, moving the atoms mostly perpendicular to c, with 64% of its kinetic energy on Rh, 20% on O (14% on O2) and 16% on Zn. A mode can be low because its atoms are heavy, so these shares needn't show which atom is held most loosely.", "A separate calculation of its harmonic spectrum, by frozen waves, found no imaginary mode at its own wavevectors."]}, "run_times": {"this_property": ["Drawing of randomly displaced supercells: 2 s on 4 vCPUs (AMD EPYC).", "r²SCAN+U single point, 50 runs (spin-polarised): from 19 s (84 atoms, 2×2×2 k-mesh) to 2.5 min (140 atoms, 12 k-points) on 16 vCPUs (AMD EPYC), summing to 48 min.", "PBEsol+U single point (28 atoms, 36 k-points, spin-polarised): 24 s on 4 vCPUs (AMD EPYC).", "PBEsol+U single point, 2 runs (28 atoms, spin-polarised): 22 s (126 k-points) and 30 s (192 k-points) on 16 vCPUs (AMD EPYC).", "PBEsol+U relaxation (28 atoms, 75 k-points, spin-polarised, 6 steps): 24 s on 16 vCPUs (AMD EPYC).", "PBEsol+U single point with band energies, 3 runs (28 atoms, 126 k-points, spin-polarised): from 29 s (bands at 27 k-points) to 47 s (bands at 150 k-points) on 16 vCPUs (AMD EPYC), summing to 1.8 min.", "PBEsol+U DFPT permittivity and Born charges with their ground state (28 atoms, 72 k-points, further k-points of its own for the field's response, spin-polarised): 2.7 min on 16 vCPUs (AMD EPYC).", "phono3py and FourPhonon, phonon Boltzmann transport with three-phonon scattering and randomly sampled four-phonon processes, after a fit of force constants to given forces (14 atoms, 729 three-phonon q-points): 5.4 min on 16 vCPUs (AMD EPYC).", "Together these used 16 vCPU-hours."]}}